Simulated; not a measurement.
{"material": "amorphous Hf₇₀Ta₃₀ oxide", "nominal_atomic_percent": {"Hf": 22.22, "O": 68.25, "Ta": 9.52}, "how_its_cells_were_made": "The learned potential PET-MAD-S 1.6 cooled 6 melts of about 104 atoms (starting temperature 4400 to 4500 K) at 96 to 99 K/ps, with its pressure corrected to DFT's, to 45% of their starting temperature, and then to 300 K in a few ps. VASP, in r²SCAN+rVV10 without spin, then relaxed each glass's atoms and volume at 0 K. Springs kept the hot anions from pairing. So fast a quench leaves more disorder than a real glass has, and the composition may really crystallise or unmix.", "cell": "Number 6 of 6. One cell's values scatter about the glass's.", "atoms_in_the_cell": {"Hf": 23, "O": 71, "Ta": 10}, "structure": {"method": "A learned potential's quench, last relaxed in r²SCAN+rVV10 by our DFT code.", "cubic_cell_side_angstrom": 10.892, "positions_angstrom": {"Hf": [[6.22, 7.36, 10.55], [8.18, 10.08, 1.31], [8.53, 7.06, 2.6], [10.79, 1.08, 10.17], [8.62, 2.18, 7.73], [2.01, 6.08, 2.71], [3.68, 2.93, 6.04], [4.93, 1.04, 2.26], [5.41, 5.53, 4.71], [7.17, 2.33, 10.78], [2.78, 6.5, 10.33], [6.66, 1.71, 5.28], [0.4, 8.78, 0.33], [9.28, 6.4, 8.98], [5.4, 4.22, 8.87], [1.8, 2.37, 2.6], [6.61, 10.65, 8.96], [3.61, 1.56, 9.55], [3.51, 8.73, 8.13], [10.35, 4.1, 0.87], [7.56, 3.98, 2.61], [3.5, 9.69, 0.47], [8.78, 5.38, 5.73]], "O": [[3.94, 7.65, 6.41], [7.3, 6.72, 8.92], [7.04, 9.24, 10.54], [9.27, 5.14, 2.25], [10.63, 2.71, 7.05], [9.71, 5.51, 10.6], [1.35, 6.96, 0.91], [9.14, 0.26, 2.78], [6.28, 4.36, 10.85], [1.04, 4.38, 2.25], [6.93, 1.0, 7.28], [3.97, 9.55, 4.59], [0.58, 2.13, 0.96], [8.2, 0.96, 9.66], [1.49, 4.83, 9.9], [6.78, 0.56, 1.11], [10.39, 4.48, 4.95], [10.11, 2.98, 9.6], [8.89, 7.1, 6.94], [5.61, 4.89, 2.74], [8.04, 3.64, 6.42], [7.41, 8.89, 2.79], [0.24, 1.9, 3.98], [9.9, 10.48, 0.33], [4.35, 4.94, 6.63], [4.72, 6.0, 9.54], [3.66, 0.87, 0.6], [3.44, 5.62, 1.31], [9.67, 6.97, 4.37], [9.49, 9.39, 4.82], [4.79, 9.85, 2.11], [10.29, 5.09, 7.87], [2.7, 10.02, 6.96], [8.69, 2.97, 1.09], [10.04, 0.61, 8.13], [1.08, 6.73, 5.84], [9.66, 8.24, 1.52], [4.03, 3.45, 10.32], [7.16, 6.67, 1.17], [3.66, 2.94, 2.08], [4.39, 7.86, 0.3], [4.47, 1.09, 5.76], [1.24, 7.79, 3.44], [1.73, 9.85, 1.27], [8.83, 1.12, 5.65], [1.86, 4.17, 6.92], [5.67, 8.77, 8.21], [3.31, 5.89, 4.38], [6.04, 2.71, 1.68], [5.67, 1.39, 9.73], [10.23, 8.07, 9.47], [4.27, 2.74, 7.96], [7.27, 3.36, 8.87], [4.06, 10.37, 9.37], [6.66, 9.01, 5.58], [3.02, 0.9, 3.4], [0.94, 10.25, 4.67], [2.28, 3.49, 4.41], [5.46, 7.35, 3.79], [6.58, 6.31, 6.26], [8.23, 9.42, 8.0], [0.23, 8.93, 6.82], [6.1, 0.38, 3.87], [1.62, 2.05, 9.19], [2.51, 6.74, 8.24], [2.01, 1.63, 6.07], [7.77, 2.63, 3.87], [0.7, 10.2, 9.5], [5.42, 3.36, 4.98], [2.36, 8.46, 9.94], [7.54, 5.48, 4.11]], "Ta": [[2.81, 10.89, 5.25], [5.68, 9.16, 3.83], [4.73, 4.21, 1.17], [2.8, 6.19, 6.41], [10.21, 9.62, 8.21], [0.65, 3.13, 5.43], [0.71, 3.8, 8.55], [0.16, 8.19, 4.92], [7.08, 7.95, 7.05], [9.93, 0.26, 4.4]]}}, "density": {"method": "The volume that VASP's r²SCAN+rVV10 gave after the learned potential's quench.", "known_error": "It was 4% from the measured density (root mean square) in 45 oxide glasses and dense films.", "g_per_cm3": 9.06}, "thermal_conductivity": {"method": "Calculated by the harmonic theory of Allen and Feldman, in r²SCAN+rVV10 without spin, by our plane-wave PAW DFT code. That relaxed the cell's atoms again at its volume, to 0.003 eV/Å, and found its force constants by perturbation theory, at 500 eV and Γ. They were interpolated to 4×4×4 wavevectors, with the long-ranged forces of the Born charges. A mode's diffusivity sums its couplings to the others by the heat flux, and we gave that sum's delta function a Gaussian's standard deviation of 1.1 meV, which is four spacings of the lower half of the modes. The modes have Bose–Einstein statistics, and the structure is frozen at every temperature. Anharmonicity, the long free paths of sound waves, any electrons' heat and a film's interfaces are left out.", "known_error": "It usually reads low, and it failed its check on films. For about 55 bulk oxide glasses at room temperature, it gave a median 0.8 of the measured value, and 0.65 to 1.1 for eight in ten. About a quarter of those were measured as diffusivities, which we multiplied by our own heat capacities. For 19 oxide and nitride films the median was 0.8 too, but that range was 0.5 to 1.6, and it predicted the changes between one laboratory's films no better than assuming none. In–Zn and In–Ga–Zn oxides read 0.45 to 0.75, and no oxide of Hf or Zr could be checked. Other temperatures are nearly unchecked, and the cold values can be much lower still, as Si₃N₄'s was at 100 K.", "cautions": ["Some of these results are doubtful; see the notes after them."], "at_300_k_w_per_m_k": 0.855, "along_x_y_and_z_at_300_k_w_per_m_k": [0.821, 0.896, 0.848], "by_temperature_w_per_m_k": {"100 K": 0.421, "150 K": 0.579, "200 K": 0.701, "250 K": 0.79, "300 K": 0.855, "400 K": 0.938, "500 K": 0.985, "600 K": 1.01}, "notes_on_the_results": {"cautions": ["In this cell, some interpolated modes away from Γ are imaginary, and are left out."]}}, "dielectric_response": {"method": "Perturbation theory in r²SCAN+rVV10 by our DFT code, on a shifted 2×2×2 mesh, with the ions' part from the harmonic modes at Γ. One soft mode can dominate that part in a cell.", "known_error": "These weren't themselves checked against measurements. In 356 oxide cells both constants were a median 2% above those of a method in VASP, whose static constant erred by about 25% against measured oxides. That one was 1.6 to 1.8 times too high for five of nine films with much La or Zr, and only 0.4 to 0.6 of the four highest measured constants, those of Nb₂O₅, SrTa₂O₆, LaLuO₃ and a bismuth borate.", "electronic_dielectric_constant": 4.53, "static_dielectric_constant": 24.7, "mean_born_charges_e": {"Hf": 5.15, "O": -2.54, "Ta": 6.17}}, "run_times": ["r²SCAN+rVV10 relaxation, perturbation theory with a field and Allen–Feldman sums in our DFT code (104 atoms): 849 s on 16 vCPUs (AMD EPYC)."]}